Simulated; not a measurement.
{"formula": "CsScP2SeS6", "space_group": "C2", "property": "effective masses", "method": {"name": "r²SCAN+rVV10 without spin–orbit coupling or phonons, as the bare bands' conductivity masses, averaged over each edge's carriers at 300 K", "program": "Our DFT code and BoltzTraP2 26.3.1", "known_error": "In our tests against HSE06 with spin–orbit coupling, r²SCAN's mean masses were 8% off for the electrons of 12 semiconductors and 13% off for the holes of nine, which were mostly too light."}, "notes": ["A carrier's mass is the harmonic mean over directions.", "The distance to the next band is the least at one k-point, among the states within 0.1 eV of the edge.", "The remaining notes are on the crystal's structure and ground state.", "The gap in r²SCAN+rVV10 is typically 20 to 30% too narrow, by our tests."], "structure": {"cell": {"a": 8.87, "b": 9.743, "c": 6.793, "beta": 97.7}, "sites": [["Cs", "2a", 0, 0, 0], ["Sc", "2b", 0, 0.6196, 0.5], ["P", "4c", 0.1994, 0.266, 0.5906], ["Se", "2b", 0, 0.1184, 0.5], ["S", "4c", 0.1285, 0.4297, 0.7348], ["S", "4c", 0.1611, 0.6499, 0.2148], ["S", "4c", 0.1988, 0.7973, 0.6542]], "relaxed_in": "r²SCAN+rVV10", "starting_structure": "a calculated one from the Open Quantum Materials Database"}, "values": {"electron_mass_mₑ": 0.91, "electron_masses_by_direction_mₑ": {"normal to the bc plane": 0.55, "along b": 0.74, "along c": 9.4}, "electron_density_of_states_mass_mₑ": 1.5, "effective_density_of_conduction_states_at_300_K_per_cm3": 4.8e+19, "conduction_bottom_at": "Γ", "distance_to_the_next_conduction_band_eV": 0.4, "hole_mass_mₑ": 2.1, "hole_masses_by_direction_mₑ": {"at 12° from [10−1]": 1.3, "at 4° from [101]": 2.1, "along b": 6.5}, "hole_density_of_states_mass_mₑ": 3.0, "effective_density_of_valence_states_at_300_K_per_cm3": 1.3e+20, "valence_top_at": "Γ", "distance_to_the_next_valence_band_eV": 0.28}, "ground_state": {"method": "r²SCAN+rVV10", "program": "our DFT code", "energy_above_hull_meV_per_atom": 0, "magnetic_order": "none"}, "repeats": [{"of": "a calculation of effective masses", "report": ["Carrier masses, on the structure that our DFT code relaxed, by BoltzTraP2 on VASP's bands in r²SCAN+rVV10 without spin–orbit coupling, whose gap is 2.19 eV. They are averaged over the carriers in all of a band edge's valleys at 300 K, with one relaxation time.", "Electrons, whose edge lies at Γ: 0.54 mₑ normal to the bc plane, 0.73 along b and 9.05 along c, with a harmonic mean of 0.90. Their density-of-states mass, with all bands and valleys, is 1.50 mₑ. At the edge's own wavevector, the next band lies 0.62 eV higher. Among the states within 0.1 eV of the edge, that vertical distance falls to about 0.39 eV.", "Holes, whose edge lies at Γ: 1.30 mₑ at 12° from [10−1], 2.14 at 4° from [101] and 6.45 along b, with a harmonic mean of 2.15. Their density-of-states mass, with all bands and valleys, is 2.99 mₑ. At the edge's own wavevector, the next band lies 0.35 eV lower. Among the states within 0.1 eV of the edge, that vertical distance falls to about 0.28 eV.", "Each run chooses its own uniform k-mesh, which here has 180 points, so part of any difference from another run may be the mesh's."], "run_times": {"this_calculation": ["BoltzTraP2, band interpolation and Boltzmann transport (11 atoms, 6 bands, 577 irreducible k-points): 5 s on 4 vCPUs (Intel Xeon)."]}}], "run_times": {"this_property": ["Our DFT code, r²SCAN+rVV10 single point with band energies, 5 runs (11 atoms, 36 k-points): from 6 s (bands at 56 k-points) to 17 s (bands at 320 k-points) on 16 vCPUs (AMD EPYC), summing to 61 s.", "Our DFT code, r²SCAN+rVV10 single point with band energies (11 atoms, 36 k-points, bands at 1 k-point): 6 s on 4 vCPUs (AMD EPYC).", "BoltzTraP2, band interpolation and Boltzmann transport (11 atoms, 6 bands, 577 irreducible k-points): 5 s on 4 vCPUs (Intel Xeon).", "Together these used 17 vCPU-minutes."]}}